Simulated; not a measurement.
{"series": "Capture at the levels of Zr_La in hexagonal La₂O₃", "what_changes": "the charge", "about": "These values are gathered from the members' own records, and the series may have further members that aren't given here. A pair of members is compared in the methods that have both. The methods disagree on it if two put it in opposite orders, each by more than any stated margin, and it's otherwise too close to tell if one is within that margin. Signs are counted likewise. A percentage is null where the mean size is within the margin. Agreement between methods doesn't show that they're right.", "quantities": [{"quantity": "the level above the valence band, in eV", "methods_and_checks": ["DFT, in supercells of 120 to 224 sites, with the screened hybrid HSE06, r²SCAN with 1/ε∞ of exact exchange (DD-r²SCAN), the middle-range hybrid HISS and plain r²SCAN. Each has its own band edges and its own curves, along the line between the two charges' minima. A small v is a vacancy. HSE06's levels passed their lab check, missing 55 measured ones, mostly in Si, Ge and GaN, by 0.13 eV on average (10% of the gap), while HISS's and r²SCAN's failed it. HSE06's differences within a host missed by 0.14 eV, nearly their own mean size, its only three in oxides were about 0.4 eV too shallow, and no gate oxide or silicon nitride was checked."], "members": [{"member": "(+1/0)", "note": "Its own record has further notes.", "HSE06": 4.74, "DD-r²SCAN": 5.25, "HISS": 5.4, "r²SCAN": 4.0}, {"member": "(0/-1)", "HSE06": 4.76, "DD-r²SCAN": 5.34, "HISS": 5.45, "r²SCAN": 4.03}], "agreement": {"margin": 0.03, "all methods": {"on_each_member's_sign": {"agree": 2, "disagree": 0}, "on_each_pair's_order": {"agree": 0, "disagree": 0}}, "DD-r²SCAN against HSE06": {"on_each_member's_sign": {"agree": 2, "disagree": 0}, "on_each_pair's_order": {"agree": 0, "disagree": 0}, "mean_difference": 0.545, "mean_absolute_difference_as_percent_of_the_mean_size": 11.5, "mean_absolute_difference_in_changes_between_members_as_percent_of_their_mean_size": null}, "HISS against HSE06": {"on_each_member's_sign": {"agree": 2, "disagree": 0}, "on_each_pair's_order": {"agree": 0, "disagree": 0}, "mean_difference": 0.675, "mean_absolute_difference_as_percent_of_the_mean_size": 14.2, "mean_absolute_difference_in_changes_between_members_as_percent_of_their_mean_size": null}, "r²SCAN against HSE06": {"on_each_member's_sign": {"agree": 2, "disagree": 0}, "on_each_pair's_order": {"agree": 0, "disagree": 0}, "mean_difference": -0.735, "mean_absolute_difference_as_percent_of_the_mean_size": 15.5, "mean_absolute_difference_in_changes_between_members_as_percent_of_their_mean_size": null}}}, {"quantity": "the mean of the two charges' relaxation energies, in eV", "methods_and_checks": ["DFT, in supercells of 120 to 224 sites, with the screened hybrid HSE06, r²SCAN with 1/ε∞ of exact exchange (DD-r²SCAN), the middle-range hybrid HISS and plain r²SCAN. Each has its own band edges and its own curves, along the line between the two charges' minima. A small v is a vacancy. These missed their lab check: 20 in HSE06, mostly in GaN, were too large by 0.17 eV on average (53% of their mean), as an offset and not a factor, though changes within a host were good to 28%."], "members": [{"member": "(+1/0)", "note": "Its own record has further notes. HSE06's, DD-r²SCAN's, HISS's and r²SCAN's rest on an extended curve.", "HSE06": 1.05, "DD-r²SCAN": 1.13, "HISS": 1.15, "r²SCAN": 0.88}, {"member": "(0/-1)", "note": "r²SCAN's rests on an extended curve.", "HSE06": 0.78, "DD-r²SCAN": 0.81, "HISS": 0.83, "r²SCAN": 0.63}], "agreement": {"margin": 0.03, "all methods": {"on_each_member's_sign": {"agree": 2, "disagree": 0}, "on_each_pair's_order": {"disagree": 0}}, "DD-r²SCAN against HSE06": {"on_each_member's_sign": {"agree": 2, "disagree": 0}, "on_each_pair's_order": {"disagree": 0}, "mean_difference": 0.055, "mean_absolute_difference_as_percent_of_the_mean_size": 6.0, "mean_absolute_difference_in_changes_between_members_as_percent_of_their_mean_size": 18.5}, "HISS against HSE06": {"on_each_member's_sign": {"agree": 2, "disagree": 0}, "on_each_pair's_order": {"disagree": 0}, "mean_difference": 0.075, "mean_absolute_difference_as_percent_of_the_mean_size": 8.2, "mean_absolute_difference_in_changes_between_members_as_percent_of_their_mean_size": 18.5}, "r²SCAN against HSE06": {"on_each_member's_sign": {"agree": 2, "disagree": 0}, "on_each_pair's_order": {"disagree": 0}, "mean_difference": -0.16, "mean_absolute_difference_as_percent_of_the_mean_size": 17.5, "mean_absolute_difference_in_changes_between_members_as_percent_of_their_mean_size": 7.4}}}, {"quantity": "the classical barrier to capturing an electron, in eV, where the level is in the gap and the curves give one under 2.5", "methods_and_checks": ["DFT, in supercells of 120 to 224 sites, with the screened hybrid HSE06, r²SCAN with 1/ε∞ of exact exchange (DD-r²SCAN), the middle-range hybrid HISS and plain r²SCAN. Each has its own band edges and its own curves, along the line between the two charges' minima. A small v is a vacancy. These missed their lab check: half of 16 in HSE06 were 0.12 to 2.3 eV where the measured activation energy is under 0.09, so a high one doesn't show that the real capture is slow."], "members": [{"member": "(+1/0)", "note": "Its own record has further notes. HSE06's, DD-r²SCAN's, HISS's and r²SCAN's rest on an extended curve.", "HSE06": 0.06, "DD-r²SCAN": 0.02, "HISS": 0.08}, {"member": "(0/-1)", "HSE06": 0.02, "DD-r²SCAN": 0.0, "HISS": 0.04, "r²SCAN": 0.07}]}]}